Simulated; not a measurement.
{"formula": "GaAlS3", "space_group": "Cmc2_1", "property": "piezoelectric response", "method": {"name": "r²SCAN+rVV10, from the Berry phases and stresses of strained cells, the Born charges and the vibrations at Γ, at 0 K, with the response to a field in r²SCAN", "program": "dft", "known_error": "In our tests of r²SCAN on three crystals like wurtzite, d₃₃ was 2 to 20% from the measured one, and a soft crystal's coefficients, or those whose electrons' and atoms' parts largely cancel, can be much further off."}, "notes": ["The coefficients are the independent ones of one domain, in Voigt's notation, with x along a and y in the plane of a and b. e is for a held strain, and d for a free crystal. Both change sign in the inverted crystal.", "The remaining notes are on the crystal's structure and ground state.", "The gap in r²SCAN+rVV10 is typically 20 to 30% too narrow, by our tests."], "caution": "Some of these results are doubtful; see the notes after them.", "values": {"largest_longitudinal_e_C_per_m2": 0.28, "largest_longitudinal_d_pC_per_N": null, "largest_shear_d_pC_per_N": null, "size_of_hydrostatic_d_pC_per_N": 1.4, "largest_longitudinal_g_mV_m_per_N": null, "largest_thickness_coupling_k2_percent": 0.6, "largest_shear_thickness_coupling_k2_percent": 1.8, "largest_clamped_film_e31f_C_per_m2": 0.32, "largest_harvesting_figure_GPa": 1.1, "e_C_per_m2": {"e15": -0.28, "e24": -0.08, "e31": -0.19, "e32": -0.05, "e33": 0.07}, "d_pC_per_N": null, "elastic_constants_GPa": {"C11": 145, "C12": 19.3, "C13": 37.9, "C22": 44.0, "C23": 8.2, "C33": 184, "C44": 7.3, "C55": 45.6, "C66": 16.8}}, "structure": {"cell": {"a": 3.599, "b": 18.502, "c": 5.874}, "sites": [["Ga", "4a", 0, 0.1181, 0], ["Al", "4a", 0, 0.3294, 0.0599], ["S", "4a", 0, 0.1112, 0.3766], ["S", "4a", 0, 0.2263, 0.7971], ["S", "4a", 0, 0.4322, 0.3275]], "relaxed_in": "r²SCAN+rVV10", "starting_structure": "a calculated one from the Alexandria database"}, "ground_state": {"method": "r²SCAN+rVV10", "program": "dft", "energy_above_hull_meV_per_atom": 5, "magnetic_order": "none"}, "notes_on_the_results": {"notes": ["Strain coefficients, for a free crystal, as calculated but too unsure to count: d₁₅ = −6.1, d₂₄ = −10.4, d₃₁ = −1.4, d₃₂ = −0.6 and d₃₃ = 0.7 pC/N.", "The longitudinal e is largest in size along (x, y, z) = (0.83, 0.00, 0.55), at −0.28 C/m². Of that, +0.14 comes from the electrons with the atoms held, and −0.42 from the atoms' shifts, to which the vibration at 345 cm⁻¹ (55% Al and 40% S, by kinetic energy) gives −0.28.", "A plate's most nearly longitudinal thickness vibration has a coupling k² of up to 0.6%, with the plate's normal along (x, y, z) = (0.84, 0.00, 0.54). Along it, the static permittivity with the cell held is 10.9, and the stiffness against stretching is 142 GPa. A shear thickness vibration's k² is up to 1.8%, with the normal along a. Its motion is along (x, y, z) = (0.00, 0.00, 1.00), with an e of 0.28 C/m² in size and a stiffness at zero field of 45.6 GPa. The static permittivity along that normal is 10.5.", "In a film that its substrate holds in the plane, the transverse coefficient e₃₁,f, which is the charge on its faces for a stretch in the plane, is up to 0.32 C/m² in size, with the film's normal along (x, y, z) = (0.89, 0.00, 0.46). With that normal, e₃₁,f is +0.32 C/m² for a stretch along (x, y, z) = (−0.46, 0.00, 0.89), against 0.00 for one across that. Of the +0.32, −0.28 comes from the electrons with the atoms held, and +0.60 from the atoms' shifts, to which the vibration at 345 cm⁻¹ (55% Al and 40% S, by kinetic energy) gives +0.41. The harvesting figure e₃₁,f²/ε is up to 1.1 GPa, with the normal along (x, y, z) = (0.89, 0.00, 0.46), where the film's relative permittivity is 10.8.", "The strain coefficients d are too unsure to count one by one, since together they would change by more than a quarter with C₁₁, C₂₂, … C₆₆ each 1 GPa stiffer and the vibrations stiffer by their likely error. Most of that change comes from the vibrations, the lowest of which is at 68 cm⁻¹. So stiffened, the largest longitudinal d would be 2.9 pC/N, a plate's largest voltage coefficient g would be 42.5 mV m/N and the largest shear coefficient would be 7.4 pC/N. The hydrostatic coefficient, which is the polarisation that an equal pressure on all sides gives, is less sensitive, and is 1.4 pC/N in size. For a field along the polar axis, in whichever sense gives the larger result, the least of the three principal strain coefficients is −0.7 pC/N. That is no further from zero than its error of 0.8 pC/N, so its sign isn't settled.", "Those oversensitive figures came out as follows: the largest longitudinal d 4.1 pC/N, a plate's largest g 59.4 mV m/N and the largest shear coefficient 10.4 pC/N.", "The remaining notes are on the crystal's structure and ground state.", "The crystal lies 5 meV per atom above another structure of this formula, one built by analogy with a form of GaCrSe₃, in space group Pnma."]}, "run_times": {"this_property": ["r²SCAN+rVV10 finite-difference Γ-point phonons with their ground state (10 atoms, 60 k-points): 41 s on 16 vCPUs (Intel Xeon).", "r²SCAN DFPT permittivity and Born charges with their ground state (10 atoms, 60 k-points, further k-points of its own for the field's response): 15 s on 16 vCPUs (AMD EPYC).", "r²SCAN+rVV10 single point with Berry-phase polarisation (10 atoms, 245 k-points): 17 s on 4 vCPUs (Intel Xeon).", "r²SCAN+rVV10 single point with Berry-phase polarisation, 6 runs (10 atoms, 245 k-points): 10 to 16 s each on 16 vCPUs (Intel Xeon), summing to 76 s.", "Together these used 36 vCPU-minutes."]}}